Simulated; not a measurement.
{"formula": "Fe2Pd5Pt", "space_group": "Pbam", "property": "orbital make-up of the electronic states", "method": {"name": "r²SCAN, with Löwdin's projections of the states", "program": "our DFT code", "known_error": "In our tests on 61 crystals, our DFT code and VASP agreed within 0.05 eV on a centre and 1 point on a share nine times in ten, but another choice of orbitals often changes a share by 10 to 60% of itself, and typically moves a centre by 0.1 eV, or by 0.3 for an early metal's d and 0.7 for a metal's p."}, "notes": ["Our DFT code projects the states on free atoms' orbitals, made orthogonal by Löwdin's method, and our own script averages over energy, so counts and shares are approximate.", "A shell's centre is the mean energy of the middle 80% of its filled states, over all its element's atoms, and its marks are the means around their 10% and 90% points. Its count includes its share of the bonds, so a formally empty shell has one too.", "Energies are from the Fermi level, and states are counted down to −12 eV. A shell may have gaps between its marks, so its centre is a mean and needn't be a level. Weight in a distant band can pull a mark far out, and the centre too.", "Densities of states are of both spins, and are converged to about 5%, except beside narrow peaks and in dips. Those at the Fermi level are averaged over about 0.1 eV, so beside a steep edge they take in its tail.", "The rest of the states lies in shells that aren't named, such as most elements' outer s, or in no orbital, as between the atoms. Most metals' empty p shells aren't projected on, so their neighbours' counts and shares take in part of that weight.", "These states are calculated without spin–orbit coupling, which would split Pt 5d.", "The remaining notes are on the crystal's structure and ground state.", "r²SCAN puts the magnetic metals Cr, Fe and Co too low in energy beside many of their compounds, so one that has been made can seem unstable, most of all where that element is among its competing phases.", "r²SCAN can give a metal moments that are too large, or that the real one lacks, and can choose the wrong order."], "structure": {"cell": {"a": 5.471, "b": 10.946, "c": 3.857}, "sites": [["Fe", "4g", 0.2453, 0.3761, 0], ["Pd", "2b", 0, 0, 0.5], ["Pd", "4g", 0.2473, 0.1258, 0], ["Pd", "4h", 0.004, 0.7502, 0.5], ["Pt", "2d", 0, 0.5, 0.5]], "relaxed_in": "r²SCAN", "starting_structure": "a calculated one from the Alexandria database"}, "values": {"filled_shells": {"Fe 3d": {"electrons_per_atom": 6.3, "centre_eV": -4.14, "lower_mark_eV": -5.7, "upper_mark_eV": -1.4}, "Pd 4d": {"electrons_per_atom": 9.3, "centre_eV": -3.06, "lower_mark_eV": -5.3, "upper_mark_eV": -1.1}, "Pt 5d": {"electrons_per_atom": 9.1, "centre_eV": -3.36, "lower_mark_eV": -5.6, "upper_mark_eV": -1.0}}, "states_at_the_fermi_level_per_eV_per_atom": 0.51, "mean_states_per_eV_per_atom_in_ranges_from_the_fermi_level": {"−1.5 to 0 eV": 0.96, "−0.3 to 0 eV": 0.65, "0 to 0.3 eV": 0.61, "0 to 1.5 eV": 0.89}, "shares_at_the_fermi_level_percent": {"Pd 4d": 53, "Fe 3d": 21, "Pt 5d": 11, "the rest": 16}, "states_at_the_fermi_level_per_eV_per_atom_of_its_element": {"Fe 3d": 0.42, "Pd 4d": 0.44, "Pt 5d": 0.44}}, "ground_state": {"method": "r²SCAN", "program": "our DFT code", "energy_above_hull_meV_per_atom": 6, "magnetic_order": "ferromagnetic"}, "notes_on_the_results": {"notes": ["Within 1.5 eV of the Fermi level the density of states, per eV and atom and averaged over about 0.1 eV, is highest (1.69) at the lower end of that range. Within 1.5 eV of the Fermi level it is lowest (0.28) at the upper end of that range."]}, "run_times": {"this_property": ["Our DFT code, r²SCAN single point with density of states (16 atoms, 252 k-points, 1,224-point k-mesh for the density of states, spin-polarised): 3.6 min on 16 vCPUs (Intel Xeon)."]}}